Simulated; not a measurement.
{"series": "added X (8.7 per nm², or 1 for each (1×1) cell of the unreconstructed face), on bare NiAl(110)", "what_changes": "the halogen X", "about": "These values are gathered from the members' own records, and the series may have further members that aren't given here. A pair of members is compared in the methods that have both. The methods disagree on it if two put it in opposite orders, each by more than any stated margin, and it's otherwise too close to tell if one is within that margin. Signs are counted likewise. A percentage is null where the mean size is within the margin. Agreement between methods doesn't show that they're right.", "quantities": [{"quantity": "the mean energy of 1/2 X₂(g) → X(surface), in eV", "methods_and_checks": ["r²SCAN+rVV10, on the lowest structures that a search on learned potentials and DFT's relaxations found. A mean or a change counts from the starting surface. RPBE and rev-vdW-DF2 are single points on the r²SCAN+rVV10 structures and lattice, and of those only rev-vdW-DF2 has dispersion. The cell keeps the untreated lattice, so a modified layer can be strained. Energies have no zero-point, thermal or spin–orbit terms, and none is a barrier. Against measurements, r²SCAN+rVV10 overbound atoms on metals by a mean 12% of their bonds (28% for halogens), where RPBE erred by 5%, and its shifts of levels were off by 38%. Both missed our marks."], "members": [{"member": "F", "note": "Back bonds broken in the cell: 33. Added atoms that lie beneath a neighbour: 0. Atoms other than H, N, O, S and halogens that lie over 1.2 Å from the starting places that they best match: 4 Al (up to 4.9 Å; 4 lifted by over 1.5 Å, and at most 3.8) and 4 Ni (up to 2.8 Å). With so many moved, another matching of the atoms could give far fewer broken and new bonds. New bonds among the surface's own atoms: 15 Ni–Ni and 8 Al–Ni.", "r²SCAN+rVV10": -4.36, "RPBE": -3.81, "rev-vdW-DF2": -4.18}, {"member": "Cl", "note": "The added atoms lie on the surface, and break none of its back bonds.", "r²SCAN+rVV10": -2.22, "RPBE": -1.51, "rev-vdW-DF2": -1.99}, {"member": "Br", "note": "The added atoms lie on the surface, and break none of its back bonds.", "r²SCAN+rVV10": -1.9, "RPBE": -1.13, "rev-vdW-DF2": -1.68}, {"member": "I", "note": "Back bonds broken in the cell: 6. Added atoms that lie beneath a neighbour: 2. Atoms other than H, N, O, S and halogens that lie over 1.2 Å from the starting places that they best match: 1 Al (up to 7.0 Å; 1 lifted by over 1.5 Å, and at most 4.2).", "r²SCAN+rVV10": -1.4, "RPBE": -0.77, "rev-vdW-DF2": -1.25}], "agreement": {"margin": 0.03, "all methods": {"on_each_member's_sign": {"agree": 4, "disagree": 0}, "on_each_pair's_order": {"agree": 6, "disagree": 0}}, "RPBE against r²SCAN+rVV10": {"on_each_member's_sign": {"agree": 4, "disagree": 0}, "on_each_pair's_order": {"agree": 6, "disagree": 0}, "mean_difference": 0.665, "mean_absolute_difference_as_percent_of_the_mean_size": 26.9, "mean_absolute_difference_in_changes_between_members_as_percent_of_their_mean_size": 8.0}, "rev-vdW-DF2 against r²SCAN+rVV10": {"on_each_member's_sign": {"agree": 4, "disagree": 0}, "on_each_pair's_order": {"agree": 6, "disagree": 0}, "mean_difference": 0.195, "mean_absolute_difference_as_percent_of_the_mean_size": 7.9, "mean_absolute_difference_in_changes_between_members_as_percent_of_their_mean_size": 3.0}}}, {"quantity": "the change of the work function, in eV", "methods_and_checks": [{"for": ["F", "I"], "about": "r²SCAN+rVV10, on the lowest structures that a search on learned potentials and DFT's relaxations found. A mean or a change counts from the starting surface. RPBE and rev-vdW-DF2 are single points on the r²SCAN+rVV10 structures and lattice, and of those only rev-vdW-DF2 has dispersion. The cell keeps the untreated lattice, so a modified layer can be strained. Energies have no zero-point, thermal or spin–orbit terms, and none is a barrier. Against measurements, r²SCAN+rVV10 overbound atoms on metals by a mean 12% of their bonds (28% for halogens), where RPBE erred by 5%, and its shifts of levels were off by 38%. Both missed our marks. A rebuilt layer's shift of levels depends on the structure that its search ended in, which all the methods share. In 76 such layers a second search moved it by a mean 22% (0.24 eV) in r²SCAN+rVV10, and by up to 2 eV, with a change of sign. It moved 78 plain overlayers' shifts by a mean 4%, and seven of those by 0.05 to 0.5 eV."}, {"for": ["Cl", "Br"], "about": "r²SCAN+rVV10, on the lowest structures that a search on learned potentials and DFT's relaxations found. A mean or a change counts from the starting surface. RPBE and rev-vdW-DF2 are single points on the r²SCAN+rVV10 structures and lattice, and of those only rev-vdW-DF2 has dispersion. The cell keeps the untreated lattice, so a modified layer can be strained. Energies have no zero-point, thermal or spin–orbit terms, and none is a barrier. Against measurements, r²SCAN+rVV10 overbound atoms on metals by a mean 12% of their bonds (28% for halogens), where RPBE erred by 5%, and its shifts of levels were off by 38%. Both missed our marks."}], "members": [{"member": "F", "r²SCAN+rVV10": -0.21, "RPBE": -0.13, "rev-vdW-DF2": -0.11}, {"member": "Cl", "r²SCAN+rVV10": 0.0, "RPBE": 0.04, "rev-vdW-DF2": 0.08}, {"member": "Br", "r²SCAN+rVV10": -0.16, "RPBE": -0.17, "rev-vdW-DF2": -0.11}, {"member": "I", "r²SCAN+rVV10": 0.22, "RPBE": 0.26, "rev-vdW-DF2": 0.25}], "agreement": {"margin": 0.03, "all methods": {"on_each_member's_sign": {"agree": 3, "disagree": 0, "too_close_to_tell": 1}, "on_each_pair's_order": {"agree": 5, "disagree": 1}}, "RPBE against r²SCAN+rVV10": {"on_each_member's_sign": {"agree": 3, "disagree": 0, "too_close_to_tell": 1}, "on_each_pair's_order": {"agree": 5, "disagree": 1}, "mean_difference": 0.0375, "mean_absolute_difference_as_percent_of_the_mean_size": 28.8, "mean_absolute_difference_in_changes_between_members_as_percent_of_their_mean_size": 18.6}, "rev-vdW-DF2 against r²SCAN+rVV10": {"on_each_member's_sign": {"agree": 3, "disagree": 0, "too_close_to_tell": 1}, "on_each_pair's_order": {"agree": 5, "disagree": 0, "too_close_to_tell": 1}, "mean_difference": 0.065, "mean_absolute_difference_as_percent_of_the_mean_size": 44.1, "mean_absolute_difference_in_changes_between_members_as_percent_of_their_mean_size": 16.6}}}, {"quantity": "the energy to take off NiX₂(g), in eV", "methods_and_checks": ["r²SCAN+rVV10. Each value is one local removal from the lowest structure that a search found, with ligands from within 5 Å. What stays behind was only relaxed, so a value is an upper bound, and can jump by several eV between members with the atom that was within reach and how well its hole heals. All the methods share those structures, so their agreement doesn't make such a jump a trend in etching. None has been checked against a measurement. RPBE and rev-vdW-DF2 are single points on the r²SCAN+rVV10 structures and lattice, and of those only rev-vdW-DF2 has dispersion. The cell keeps the untreated lattice, so a modified layer can be strained. Energies have no zero-point, thermal or spin–orbit terms, and none is a barrier."], "members": [{"member": "F", "note": "Bonds cut: 3 Ni–Ni, 5 Al–Ni and 4 Al–F. It had none of its 2 ligands, and took 2 from other atoms.", "r²SCAN+rVV10": 7.85, "RPBE": 6.48, "rev-vdW-DF2": 7.72}, {"member": "Cl", "note": "Bonds cut: 1 Ni–Ni, 6 Al–Ni, 4 Al–Cl and 1 Ni–Cl. It had 1 of its 2 ligands, and took 1 from other atoms.", "r²SCAN+rVV10": 4.25, "RPBE": 2.67, "rev-vdW-DF2": 4.39}, {"member": "Br", "note": "Bonds cut: 3 Ni–Br, 4 Al–Br, 6 Al–Ni and 1 Ni–Ni. It had 1 of its 2 ligands, but by the net change it left 1 of those behind, and took 2 from other atoms.", "r²SCAN+rVV10": 4.23, "RPBE": 2.37, "rev-vdW-DF2": 4.3}, {"member": "I", "note": "Bonds cut: 6 Al–Ni, 1 Ni–I and 2 Al–I. It had 1 of its 2 ligands, but by the net change it left 1 of those behind, and took 2 from other atoms.", "r²SCAN+rVV10": 3.6, "RPBE": 2.44, "rev-vdW-DF2": 3.74}], "agreement": {"margin": 0.03, "all methods": {"on_each_member's_sign": {"agree": 4, "disagree": 0}, "on_each_pair's_order": {"agree": 4, "disagree": 1, "too_close_to_tell": 1}}, "RPBE against r²SCAN+rVV10": {"on_each_member's_sign": {"agree": 4, "disagree": 0}, "on_each_pair's_order": {"agree": 4, "disagree": 1, "too_close_to_tell": 1}, "mean_difference": -1.49, "mean_absolute_difference_as_percent_of_the_mean_size": 30.0, "mean_absolute_difference_in_changes_between_members_as_percent_of_their_mean_size": 18.1}, "rev-vdW-DF2 against r²SCAN+rVV10": {"on_each_member's_sign": {"agree": 4, "disagree": 0}, "on_each_pair's_order": {"agree": 5, "disagree": 0, "too_close_to_tell": 1}, "mean_difference": 0.055, "mean_absolute_difference_as_percent_of_the_mean_size": 2.4, "mean_absolute_difference_in_changes_between_members_as_percent_of_their_mean_size": 6.9}}}, {"quantity": "the energy to take off AlX₃(g), in eV", "methods_and_checks": ["r²SCAN+rVV10. Each value is one local removal from the lowest structure that a search found, with ligands from within 5 Å. What stays behind was only relaxed, so a value is an upper bound, and can jump by several eV between members with the atom that was within reach and how well its hole heals. All the methods share those structures, so their agreement doesn't make such a jump a trend in etching. None has been checked against a measurement. RPBE and rev-vdW-DF2 are single points on the r²SCAN+rVV10 structures and lattice, and of those only rev-vdW-DF2 has dispersion. The cell keeps the untreated lattice, so a modified layer can be strained. Energies have no zero-point, thermal or spin–orbit terms, and none is a barrier."], "members": [{"member": "F", "note": "Bonds cut: 2 Al–Ni and 3 Al–F. It had 3 of its 3 ligands already.", "r²SCAN+rVV10": 4.21, "RPBE": 2.77, "rev-vdW-DF2": 3.63}, {"member": "Cl", "note": "Bonds cut: 6 Al–Ni, 3 Ni–Cl and 4 Al–Cl. It had 2 of its 3 ligands, and took 1 from other atoms.", "r²SCAN+rVV10": 3.13, "RPBE": 0.86, "rev-vdW-DF2": 2.66}, {"member": "Br", "note": "Bonds cut: 6 Al–Ni, 3 Ni–Br and 4 Al–Br. It had 2 of its 3 ligands, and took 1 from other atoms.", "r²SCAN+rVV10": 2.62, "RPBE": 0.0, "rev-vdW-DF2": 2.17}, {"member": "I", "note": "Bonds cut: 1 Al–I and 1 Ni–I. It had 3 of its 3 ligands already.", "r²SCAN+rVV10": 1.08, "RPBE": -0.26, "rev-vdW-DF2": 1.02}], "agreement": {"margin": 0.03, "all methods": {"on_each_member's_sign": {"agree": 2, "disagree": 1, "too_close_to_tell": 1}, "on_each_pair's_order": {"agree": 6, "disagree": 0}}, "RPBE against r²SCAN+rVV10": {"on_each_member's_sign": {"agree": 2, "disagree": 1, "too_close_to_tell": 1}, "on_each_pair's_order": {"agree": 6, "disagree": 0}, "mean_difference": -1.92, "mean_absolute_difference_as_percent_of_the_mean_size": 69.5, "mean_absolute_difference_in_changes_between_members_as_percent_of_their_mean_size": 47.2}, "rev-vdW-DF2 against r²SCAN+rVV10": {"on_each_member's_sign": {"agree": 4, "disagree": 0}, "on_each_pair's_order": {"agree": 6, "disagree": 0}, "mean_difference": -0.39, "mean_absolute_difference_as_percent_of_the_mean_size": 14.1, "mean_absolute_difference_in_changes_between_members_as_percent_of_their_mean_size": 16.0}}}, {"quantity": "the energy to take off Ni(g), in eV", "methods_and_checks": ["r²SCAN+rVV10. Each value is one local removal from the lowest structure that a search found, with ligands from within 5 Å. What stays behind was only relaxed, so a value is an upper bound, and can jump by several eV between members with the atom that was within reach and how well its hole heals. All the methods share those structures, so their agreement doesn't make such a jump a trend in etching. None has been checked against a measurement. RPBE and rev-vdW-DF2 are single points on the r²SCAN+rVV10 structures and lattice, and of those only rev-vdW-DF2 has dispersion. The cell keeps the untreated lattice, so a modified layer can be strained. Energies have no zero-point, thermal or spin–orbit terms, and none is a barrier."], "members": [{"member": "Cl", "note": "Bonds cut: 1 Ni–Ni, 6 Al–Ni and 1 Ni–Cl.", "r²SCAN+rVV10": 5.23, "RPBE": 4.53, "rev-vdW-DF2": 5.33}, {"member": "Br", "note": "Bonds cut: 1 Ni–Ni, 6 Al–Ni and 1 Ni–Br.", "r²SCAN+rVV10": 5.36, "RPBE": 4.66, "rev-vdW-DF2": 5.45}, {"member": "I", "note": "Bonds cut: 5 Al–Ni and 1 Ni–I.", "r²SCAN+rVV10": 5.34, "RPBE": 4.69, "rev-vdW-DF2": 5.42}], "agreement": {"margin": 0.03, "all methods": {"on_each_member's_sign": {"agree": 3, "disagree": 0}, "on_each_pair's_order": {"agree": 2, "disagree": 0, "too_close_to_tell": 1}}, "RPBE against r²SCAN+rVV10": {"on_each_member's_sign": {"agree": 3, "disagree": 0}, "on_each_pair's_order": {"agree": 2, "disagree": 0, "too_close_to_tell": 1}, "mean_difference": -0.683, "mean_absolute_difference_as_percent_of_the_mean_size": 12.9, "mean_absolute_difference_in_changes_between_members_as_percent_of_their_mean_size": 38.5}, "rev-vdW-DF2 against r²SCAN+rVV10": {"on_each_member's_sign": {"agree": 3, "disagree": 0}, "on_each_pair's_order": {"agree": 2, "disagree": 0, "too_close_to_tell": 1}, "mean_difference": 0.09, "mean_absolute_difference_as_percent_of_the_mean_size": 1.7, "mean_absolute_difference_in_changes_between_members_as_percent_of_their_mean_size": 15.4}}}]}